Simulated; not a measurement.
{"material": "amorphous Mg₀.₇Hf₀.₃O₁.₃ on SiGe", "family": "amorphous insulators on silicon, germanium and other cubic channels", "design": {"channel": "SiGe", "host": "Mg", "guest": "Hf", "share": 0.3, "nitrogen": 0}, "what": "one cell of amorphous Mg₀.₇Hf₀.₃O₁.₃", "formula": "Hf15Mg35O65", "method": "Quenched from the melt with the learned potential PET-MAD, which also gave the vibrations, and relaxed with its cell in r²SCAN (our DFT code). The gap with vibrations is from one snapshot, so its difference from the gap at rest is noisy. A gap is at Γ. It passes over one filled level for every 20 anions, and up to as many empty ones that are spread over fewer than ten atoms. The optical permittivity is from r²SCAN in VASP.", "check_against_measurements": {"summary": "This method failed its check, against internal photoemission from one group on 12 channels and photoemission from seven groups on silicon. Between channels, a change in the insulator's conduction edge over the channel's valence edge was 0.68 eV off (root mean square), where 0.5 was allowed and predicting no change gives 0.70. A change of insulator was 0.69 eV off for electrons, against 0.64, and 0.87 for holes, against 0.92. Without silica, both were about twice as far off as predicting no change. Against internal photoemission, the conduction edges of insulators other than silica lay 0.5 eV too low on silicon, on average, and 0.5 eV too high on germanium. Barriers for holes were 0.7 eV too high on average, and Al₂O₃'s and HfO₂'s on silicon 0.9 to 2.3 eV too high. Nine of the alloy channels weren't compared, SiGe among them. The channel's gap, which the barrier for electrons subtracts, is unchecked, as are the density, the permittivity and the bonds.", "properties": {}}, "caveats": ["By our own rule, a cell is partly crystallised if its cations' strongest Bragg peak is over half a perfect crystal's. Glassy ones have 0.15 to 0.4 of it, and some lie between.", "The hybrid's gaps of these glasses can miss those of real films by about 2 eV either way. Silica's is 9.9 eV against a measured 8.9 (Afanas'ev and Stesmans, 2000)."], "quench_ps": 14.7, "partly_crystallised": false, "density_g_cm3": 5.492, "optical_permittivity_zz": 3.327, "gap_ev": {"r2scan": 4.162, "hse06": 5.146, "dielectric_dependent_pbe0": 6.357, "dielectric_dependent_pbe0_with_vibrations": 5.943}, "cations": {"Hf": {"anions_around": 6.133, "median_bond_angstrom": 2.096}, "Mg": {"anions_around": 4.914, "median_bond_angstrom": 2.045}}, "largest_force_left_ev_angstrom": 0.025, "structure_from_learned_potential": {"lattice_angstrom": [[11.152, 0.0, 0.0], [0.0, 11.152, 0.0], [0.0, 0.0, 11.152]], "sites_fractional": [["O", 0.8971, 0.9449, 0.8317], ["Mg", 0.7449, 0.1526, 0.1225], ["Mg", 0.3793, 0.3589, 0.3983], ["O", 0.6457, 0.6488, 0.4232], ["Mg", 0.28, 0.4312, 0.9082], ["O", 0.3963, 0.8236, 0.7635], ["Mg", 0.9563, 0.0127, 0.1622], ["Mg", 0.3326, 0.0647, 0.5347], ["O", 0.6766, 0.7001, 0.1555], ["O", 0.3567, 0.6332, 0.2449], ["O", 0.2894, 0.6359, 0.6127], ["O", 0.5385, 0.8646, 0.2458], ["O", 0.3331, 0.299, 0.8023], ["O", 0.2831, 0.8979, 0.5568], ["O", 0.3255, 0.457, 0.0723], ["Mg", 0.4263, 0.2149, 0.075], ["Mg", 0.7885, 0.9396, 0.963], ["O", 0.2233, 0.6156, 0.899], ["O", 0.8547, 0.7286, 0.6121], ["Mg", 0.1366, 0.637, 0.7104], ["Mg", 0.5631, 0.8618, 0.7719], ["Hf", 0.0707, 0.4031, 0.4856], ["Mg", 0.0704, 0.1555, 0.6288], ["Mg", 0.2398, 0.9948, 0.0561], ["Mg", 0.6838, 0.7029, 0.5949], ["O", 0.5767, 0.1431, 0.1801], ["Hf", 0.7912, 0.817, 0.2245], ["Hf", 0.3629, 0.407, 0.6538], ["Mg", 0.2413, 0.3763, 0.2006], ["Mg", 0.143, 0.1299, 0.3167], ["O", 0.2315, 0.9723, 0.8837], ["O", 0.0833, 0.2205, 0.4573], ["O", 0.2275, 0.0923, 0.6784], ["O", 0.7354, 0.1184, 0.9245], ["O", 0.924, 0.8487, 0.0949], ["Hf", 0.2773, 0.6499, 0.0824], ["O", 0.6539, 0.5332, 0.9688], ["O", 0.385, 0.0118, 0.1498], ["O", 0.553, 0.3456, 0.6938], ["Mg", 0.0467, 0.5518, 0.9589], ["O", 0.8804, 0.135, 0.2751], ["Hf", 0.7685, 0.3992, 0.0101], ["O", 0.9637, 0.435, 0.3315], ["O", 0.7422, 0.9775, 0.129], ["Hf", 0.5533, 0.9784, 0.0919], ["O", 0.5606, 0.3221, 0.9893], ["O", 0.7161, 0.5136, 0.6292], ["O", 0.0559, 0.9722, 0.2956], ["Mg", 0.7722, 0.3402, 0.6514], ["Mg", 0.8564, 0.1129, 0.7732], ["Hf", 0.9294, 0.294, 0.2268], ["Hf", 0.5411, 0.6637, 0.2815], ["O", 0.3883, 0.2728, 0.2491], ["O", 0.9972, 0.5531, 0.7887], ["O", 0.3857, 0.2531, 0.5403], ["Mg", 0.6033, 0.9096, 0.4316], ["O", 0.7466, 0.363, 0.8318], ["Mg", 0.5953, 0.3144, 0.2629], ["Mg", 0.3822, 0.6734, 0.8386], ["O", 0.0502, 0.581, 0.5376], ["O", 0.6184, 0.6825, 0.7829], ["Mg", 0.4129, 0.79, 0.5887], ["Mg", 0.3514, 0.8648, 0.2656], ["O", 0.1028, 0.6147, 0.1242], ["O", 0.1053, 0.2581, 0.1856], ["Mg", 0.5006, 0.4857, 0.0661], ["Hf", 0.6132, 0.5034, 0.7885], ["O", 0.0635, 0.0415, 0.0329], ["O", 0.2335, 0.8253, 0.1252], ["O", 0.9218, 0.7108, 0.2901], ["O", 0.9238, 0.0526, 0.6123], ["O", 0.1811, 0.3956, 0.6394], ["Mg", 0.0427, 0.3818, 0.7631], ["O", 0.5873, 0.8482, 0.5959], ["Hf", 0.9417, 0.8735, 0.6654], ["O", 0.4842, 0.0961, 0.9486], ["Mg", 0.9595, 0.565, 0.2102], ["O", 0.2813, 0.0338, 0.3632], ["O", 0.7117, 0.1765, 0.679], ["Mg", 0.612, 0.4843, 0.4772], ["O", 0.6213, 0.8779, 0.9458], ["O", 0.4346, 0.4896, 0.498], ["O", 0.5154, 0.0636, 0.4524], ["Mg", 0.9146, 0.009, 0.4232], ["O", 0.9363, 0.3747, 0.612], ["Mg", 0.1664, 0.9055, 0.4305], ["O", 0.4299, 0.5109, 0.7954], ["O", 0.0151, 0.2031, 0.8042], ["Hf", 0.5621, 0.1936, 0.5668], ["O", 0.0141, 0.8765, 0.5046], ["Mg", 0.074, 0.7898, 0.2058], ["O", 0.4878, 0.108, 0.7236], ["O", 0.2238, 0.4482, 0.3733], ["O", 0.5516, 0.4861, 0.2408], ["O", 0.4208, 0.7486, 0.4146], ["O", 0.7484, 0.327, 0.1783], ["Mg", 0.8999, 0.5598, 0.6448], ["Hf", 0.6013, 0.2058, 0.846], ["Mg", 0.4303, 0.1045, 0.298], ["Hf", 0.2834, 0.6248, 0.4295], ["O", 0.6256, 0.3118, 0.4421], ["Hf", 0.3282, 0.1209, 0.8266], ["O", 0.0876, 0.8135, 0.7506], ["O", 0.2609, 0.1838, 0.9968], ["Mg", 0.0589, 0.9157, 0.9065], ["O", 0.1628, 0.74, 0.3641], ["O", 0.1113, 0.3877, 0.9317], ["Mg", 0.6184, 0.7049, 0.9812], ["Mg", 0.2417, 0.899, 0.7232], ["Hf", 0.0772, 0.2172, 0.9791], ["O", 0.9055, 0.2487, 0.0461], ["O", 0.9008, 0.4988, 0.061], ["Mg", 0.9918, 0.7155, 0.4476], ["O", 0.7722, 0.909, 0.3764], ["O", 0.4484, 0.6659, 0.0106]]}, "structure_after_r2scan": {"lattice_angstrom": [[11.049, -0.009, -0.126], [-0.009, 11.644, 0.185], [-0.126, 0.185, 10.739]], "sites_fractional": [["O", 0.8932, 0.9429, 0.8308], ["Mg", 0.744, 0.1497, 0.1329], ["Mg", 0.3939, 0.389, 0.3762], ["O", 0.647, 0.6491, 0.4281], ["Mg", 0.2808, 0.4345, 0.8997], ["O", 0.4041, 0.8194, 0.7749], ["Mg", 0.9475, 0.0088, 0.1671], ["Mg", 0.3342, 0.0846, 0.5446], ["O", 0.6835, 0.6817, 0.1593], ["O", 0.3546, 0.6487, 0.2392], ["O", 0.2872, 0.6733, 0.6191], ["O", 0.5784, 0.8523, 0.2491], ["O", 0.3491, 0.2944, 0.8238], ["O", 0.2895, 0.9255, 0.5746], ["O", 0.3221, 0.4639, 0.0718], ["Mg", 0.4292, 0.2214, 0.0645], ["Mg", 0.7877, 0.9407, 0.966], ["O", 0.225, 0.608, 0.8838], ["O", 0.8626, 0.7227, 0.6081], ["Mg", 0.1347, 0.6397, 0.7158], ["Mg", 0.571, 0.8487, 0.7799], ["Hf", 0.0742, 0.4152, 0.4768], ["Mg", 0.0565, 0.166, 0.6212], ["Mg", 0.2376, 0.9951, 0.0588], ["Mg", 0.684, 0.701, 0.5991], ["O", 0.5712, 0.1316, 0.1808], ["Hf", 0.7833, 0.814, 0.2258], ["Hf", 0.3694, 0.3781, 0.6522], ["Mg", 0.2345, 0.3736, 0.1918], ["Mg", 0.1356, 0.1399, 0.3181], ["O", 0.223, 0.9793, 0.8758], ["O", 0.0538, 0.2414, 0.4372], ["O", 0.2236, 0.1401, 0.6686], ["O", 0.7339, 0.1118, 0.9252], ["O", 0.9229, 0.8502, 0.0903], ["Hf", 0.2723, 0.6485, 0.0658], ["O", 0.6477, 0.5211, 0.9745], ["O", 0.3863, 0.9738, 0.1664], ["O", 0.5578, 0.3385, 0.6947], ["Mg", 0.0417, 0.5379, 0.9581], ["O", 0.8707, 0.1302, 0.2829], ["Hf", 0.7675, 0.3895, 0.0137], ["O", 0.9539, 0.4401, 0.3291], ["O", 0.7488, 0.9792, 0.1363], ["Hf", 0.5542, 0.9759, 0.095], ["O", 0.569, 0.3122, 0.992], ["O", 0.714, 0.5136, 0.6285], ["O", 0.0568, 0.9876, 0.3045], ["Mg", 0.7682, 0.3425, 0.6408], ["Mg", 0.8567, 0.1065, 0.7716], ["Hf", 0.9278, 0.2874, 0.2493], ["Hf", 0.5413, 0.6685, 0.2838], ["O", 0.3977, 0.2776, 0.2392], ["O", 0.9988, 0.5471, 0.7824], ["O", 0.3995, 0.2619, 0.516], ["Mg", 0.6174, 0.9155, 0.4311], ["O", 0.7497, 0.3623, 0.8303], ["Mg", 0.592, 0.3086, 0.2676], ["Mg", 0.3887, 0.6605, 0.8135], ["O", 0.0769, 0.5899, 0.5174], ["O", 0.6156, 0.6714, 0.7831], ["Mg", 0.4152, 0.8111, 0.586], ["Mg", 0.3285, 0.8275, 0.2577], ["O", 0.0982, 0.6101, 0.1198], ["O", 0.1005, 0.2617, 0.1844], ["Mg", 0.4971, 0.4888, 0.0764], ["Hf", 0.6117, 0.4949, 0.7881], ["O", 0.0552, 0.0448, 0.0338], ["O", 0.2136, 0.8186, 0.0932], ["O", 0.923, 0.7089, 0.2869], ["O", 0.9275, 0.0471, 0.6085], ["O", 0.1865, 0.3988, 0.6408], ["Mg", 0.04, 0.3819, 0.7606], ["O", 0.5979, 0.8492, 0.5997], ["Hf", 0.9403, 0.8684, 0.6684], ["O", 0.4814, 0.0914, 0.9497], ["Mg", 0.9453, 0.5654, 0.2057], ["O", 0.276, 0.0653, 0.3752], ["O", 0.7168, 0.1788, 0.6781], ["Mg", 0.6103, 0.4875, 0.4696], ["O", 0.626, 0.8675, 0.9561], ["O", 0.4258, 0.4984, 0.5099], ["O", 0.5329, 0.0664, 0.4448], ["Mg", 0.9184, 0.0074, 0.4251], ["O", 0.9348, 0.3893, 0.6028], ["Mg", 0.1754, 0.9219, 0.4341], ["O", 0.4276, 0.5004, 0.7856], ["O", 0.0043, 0.2096, 0.8011], ["Hf", 0.5712, 0.1923, 0.5573], ["O", 0.0297, 0.8734, 0.5158], ["Mg", 0.068, 0.7745, 0.1927], ["O", 0.4789, 0.1174, 0.712], ["O", 0.2257, 0.4546, 0.3633], ["O", 0.5371, 0.4821, 0.2684], ["O", 0.42, 0.7536, 0.4152], ["O", 0.7461, 0.3218, 0.1912], ["Mg", 0.8939, 0.557, 0.6401], ["Hf", 0.5999, 0.2032, 0.8446], ["Mg", 0.4239, 0.1031, 0.2957], ["Hf", 0.2764, 0.6302, 0.4413], ["O", 0.6442, 0.3198, 0.4505], ["Hf", 0.3204, 0.1213, 0.8248], ["O", 0.0814, 0.8056, 0.7682], ["O", 0.2574, 0.1708, 0.0062], ["Mg", 0.0522, 0.9054, 0.9262], ["O", 0.1782, 0.7639, 0.3545], ["O", 0.1145, 0.3809, 0.9337], ["Mg", 0.6213, 0.6925, 0.9815], ["Mg", 0.2436, 0.8768, 0.7392], ["Hf", 0.0699, 0.2156, 0.9848], ["O", 0.9006, 0.2497, 0.0552], ["O", 0.8951, 0.4953, 0.0535], ["Mg", 0.9924, 0.7266, 0.4499], ["O", 0.7888, 0.8959, 0.3858], ["O", 0.4491, 0.6565, 0.0067]]}, "run_times": ["r²SCAN and HSE06 on the channel's crystal in our DFT code (8 atoms): 40 s on 16 vCPUs (AMD EPYC).", "melt, quench and vibrations of the glass with PET-MAD, 6 runs (115 atoms): 2,476 to 5,601 s each on 4 vCPUs (AMD EPYC).", "r²SCAN relaxation of the glass in our DFT code, 6 runs (115 atoms): 113 to 581 s each on 16 vCPUs (AMD EPYC, Intel Xeon).", "levels of the glass in our DFT code, once with HSE06 and twice with dielectric-dependent PBE0, 6 runs (115 atoms): 352 to 670 s each on 16 vCPUs (AMD EPYC, Intel Xeon).", "melt and quench of the insulator on the channel with PET-MAD, 10 runs (242 atoms): 709 to 1,594 s each on 16 vCPUs (AMD EPYC, Intel Xeon).", "r²SCAN relaxation of the stack in our DFT code, 10 runs (242 atoms): 151 to 756 s each on 16 vCPUs (AMD EPYC, Intel Xeon)."]}